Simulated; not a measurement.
{"formula": "Hf4FePd", "space_group": "P4/mcc", "property": "orbital make-up of the electronic states", "method": {"name": "r²SCAN, with Löwdin's projections of the states", "program": "our DFT code", "known_error": "In our tests on 61 crystals, our DFT code and VASP agreed within 0.05 eV on a centre and 1 point on a share nine times in ten, but another choice of orbitals often changes a share by 10 to 60% of itself, and typically moves a centre by 0.1 eV, or by 0.3 for an early metal's d and 0.7 for a metal's p."}, "notes": ["Our DFT code projects the states on free atoms' orbitals, made orthogonal by Löwdin's method, and our own script averages over energy, so counts and shares are approximate.", "A shell's centre is the mean energy of the middle 80% of its filled states, over all its element's atoms, and its marks are the means around their 10% and 90% points. Its count includes its share of the bonds, so a formally empty shell has one too.", "Energies are from the Fermi level, and states are counted down to −12 eV, or −17 for Hf 5d. A shell may have gaps between its marks, so its centre is a mean and needn't be a level. Weight in a distant band can pull a mark far out, and the centre too.", "Densities of states are of both spins, and are converged to about 5%, except beside narrow peaks and in dips. Those at the Fermi level are averaged over about 0.1 eV, so beside a steep edge they take in its tail.", "The rest of the states lies in shells that aren't named, such as most elements' outer s, or in no orbital, as between the atoms. Most metals' empty p shells aren't projected on, so their neighbours' counts and shares take in part of that weight.", "These states are calculated without spin–orbit coupling, which would split Hf 5d.", "The remaining notes are on the crystal's structure and ground state.", "r²SCAN puts the magnetic metals Cr, Fe and Co too low in energy beside many of their compounds, so one that has been made can seem unstable, most of all where that element is among its competing phases.", "r²SCAN can give a metal moments that are too large, or that the real one lacks, and can choose the wrong order."], "caution": "The crystal's structure or ground state is in some doubt; see the notes after the results.", "structure": {"cell": {"a": 6.396, "c": 5.547}, "sites": [["Hf", "8m", 0.1557, 0.3167, 0], ["Fe", "2a", 0, 0, 0.25], ["Pd", "2c", 0.5, 0.5, 0.25]], "relaxed_in": "r²SCAN", "starting_structure": "a calculated one from the Alexandria database"}, "values": {"filled_shells": {"Hf 5d": {"electrons_per_atom": 3.0, "centre_eV": -1.72, "lower_mark_eV": -4.2, "upper_mark_eV": -0.2}, "Fe 3d": {"electrons_per_atom": 6.9, "centre_eV": -1.87, "lower_mark_eV": -3.0, "upper_mark_eV": -0.6}, "Pd 4d": {"electrons_per_atom": 9.2, "centre_eV": -4.04, "lower_mark_eV": -5.1, "upper_mark_eV": -2.6}}, "states_at_the_fermi_level_per_eV_per_atom": 1.03, "mean_states_per_eV_per_atom_in_ranges_from_the_fermi_level": {"−1.5 to 0 eV": 1.13, "−0.3 to 0 eV": 1.39, "0 to 0.3 eV": 0.65, "0 to 1.5 eV": 0.93}, "shares_at_the_fermi_level_percent": {"Hf 5d": 70, "Fe 3d": 14, "Pd 4d": 4, "the rest": 12}, "states_at_the_fermi_level_per_eV_per_atom_of_its_element": {"Hf 5d": 1.07, "Fe 3d": 0.88, "Pd 4d": 0.26}}, "ground_state": {"method": "r²SCAN", "program": "our DFT code", "energy_above_hull_meV_per_atom": 81, "magnetic_order": "antiferromagnetic", "kind_of_order_is_decided_in_this_method": false}, "notes_on_the_results": {"notes": ["Within 1.5 eV of the Fermi level the density of states, per eV and atom and averaged over about 0.1 eV, is highest (1.50) at −0.20 eV. It stays above half of that from −1.43 to +0.13 eV. Within 1.5 eV of the Fermi level it is lowest (0.53) at +0.25 eV.", "The remaining notes are on the crystal's structure and ground state.", "The magnetic order is undecided, since the lowest states are too close to rank with confidence."]}, "run_times": {"this_property": ["Our DFT code, r²SCAN single point with density of states, 4 runs (24 atoms, 768-point k-mesh for the density of states, spin-polarised): from 6.2 min (112 k-points) to 7.8 min (360 k-points) on 16 vCPUs (Intel Xeon), summing to 28 min."]}}